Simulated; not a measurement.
{"formula": "LiBaCuF6", "space_group": "P312", "property": "relaxed structure and formation energy", "method": {"name": "r²SCAN", "program": "dft", "known_error": "On oxides and halides in our tests, it missed measured formation enthalpies by 0.07 eV per atom and volumes by 1% on average. Its competing phases and elements may have used any of our builds. Put on one zero, their energies agreed within 0.13 meV per atom in nine of ten, but about one magnetic run in fifty ended in another state."}, "notes": ["A learned potential took the relaxation's first steps, and DFT finished it. No distortion of lower symmetry was looked for, except any that an order of spins or orbitals brings, so the crystal may be unstable against one.", "The hull is built from a list of measured and predicted phases of these elements, in the same method. Most of those were relaxed by a learned potential and then loosely by DFT, which in a few left the potential's cell as it was.", "In our tests the cohesive energies of 22 transition metals missed by 0.4 eV per atom on average, and a compound carries its elements' errors in proportion.", "The formation energy is relative to bcc Li, bcc Ba, fcc Cu and F₂ molecules.", "Our list of phases has no other structure of this formula, so none was compared.", "Its gap is called direct or indirect in the zone of the magnetic cell, which is twice as large as the crystal's primitive cell and folds its bands.", "r²SCAN can choose the wrong magnetic order, or give one to a crystal that really has none."], "caution": "Some of these results are doubtful; see the notes after them.", "structure": {"cell": {"a": 5.191, "c": 5.552}, "sites": [["Li", "1a", 0, 0, 0], ["Ba", "1d", "1/3", "2/3", 0.5], ["Cu", "1e", "2/3", "1/3", 0], ["F", "6l", 0.3519, 0.0559, 0.1965]], "relaxed_in": "r²SCAN", "before_relaxation": {"source": "a calculated one from the Alexandria database", "space_group": "P312", "cell": {"a": 5.3, "c": 5.581}, "sites": [["Li", "1a", 0, 0, 0], ["Ba", "1d", "1/3", "2/3", 0.5], ["Cu", "1e", "2/3", "1/3", 0], ["F", "6l", 0.3512, 0.0563, 0.1996]]}}, "values": {"formation_energy_eV_per_atom": -2.884, "energy_above_hull_meV_per_atom": 21, "cohesive_energy_eV_per_atom": 4.3, "band_gap_eV": 2.18, "gap_is_direct": false, "least_direct_gap_eV": 2.21, "density_g_per_cm3": 4.12, "volume_Å3_per_atom": 14.4, "magnetic_order": "antiferromagnetic", "kind_of_order_is_decided_in_this_method": true, "net_moment_μB_per_formula_unit": 0.0, "dimensions_of_bonding": 3, "is_polar": false, "nearest_neighbours_Å": {"Cu–F": 1.89, "Li–F": 2.02, "Ba–F": 2.6}, "neighbours": {"Li": "6 F at 2.02 Å [LiF₆ octahedron, angles 77 to 98°]", "Ba": "6 F at 2.60 Å [BaF₆ octahedron, angles 82 to 100°]", "Cu": "6 F at 1.89 Å [CuF₆ octahedron, angles 83 to 98°]", "F": "1 Cu at 1.89 Å, 1 Li at 2.02 Å and 1 Ba at 2.60 Å"}, "shortest_distances_of_other_pairs_Å": {"Li–Cu": 3.0}, "lowest_mixture_of_other_formulas": [{"formula": "Ba3Cu2F12", "space_group": "Pnnm", "share_of_atoms": 0.63, "formation_energy_eV_per_atom": -3.083, "structure_is_by_analogy": true}, {"formula": "Li3CuF6", "space_group": "R3", "share_of_atoms": 0.37, "formation_energy_eV_per_atom": -2.603, "structure_is_from": "our own calculations"}], "energy_above_that_mixture_meV_per_atom": 21}, "notes_on_the_results": {"notes": ["The lowest orders that were compared lie within 1 meV per magnetic atom of each other, so in this method the crystal would order only below about 10 K, if at all, unless other pairs of spins couple more strongly.", "Through its 6 F, Li shares edges with 3 Cu, and corners with 6 Ba. Through its 6 F, Ba shares corners with 6 Li and 6 Cu. Through its 6 F, Cu shares edges with 3 Li, and corners with 6 Ba.", "The relaxed crystal is itself among the listed phases, one from Alexandria.", "Without a U, the gap in r²SCAN of a compound with moments on an open d shell can be several times too narrow."]}, "run_times": {"relaxation_and_ground_state": ["The learned potential PET-MAD, first guess at the structure, which DFT may not use (9 atoms): 12 s on 4 vCPUs (AMD EPYC).", "r²SCAN single point, 8 runs: from 5 s (9 atoms, 4×4×4 k-mesh, light settings) to 25 s (9 atoms, 448 k-points, spin-polarised) on 4 vCPUs, summing to 1.9 min.", "r²SCAN single point (18 atoms, 224 k-points, spin-polarised): 42 s on 16 vCPUs (AMD EPYC).", "r²SCAN relaxation (9 atoms, 81 k-points, spin-polarised, 6 steps): 18 s on 4 vCPUs (Intel Xeon).", "r²SCAN single point with band energies, 3 runs (18 atoms, 224 k-points, spin-polarised): from 33 s (bands at 10 k-points) to 55 s (bands at 94 k-points) on 16 vCPUs (AMD EPYC), summing to 2.3 min.", "Together these used 58 vCPU-minutes."]}}